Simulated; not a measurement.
{"material": "amorphous In₅₀Zn₃₀Si₁₃Al₇ oxide", "family": "amorphous oxide semiconductors", "design": {"base": "In", "second": "Si", "second_percent": 13, "third": "Zn", "third_percent": 30, "fourth": "Al", "fourth_percent": 7}, "nominal_atomic_percent": {"Al": 2.9, "In": 20.7, "O": 58.59, "Si": 5.38, "Zn": 12.42}, "method": "One cell of this glass, which learned potentials quenched from the melt and DFT then relaxed. One cell's values scatter about the glass's. Springs kept the hot anions from pairing. So fast a quench leaves more disorder than a real glass has, and the composition may really crystallise or unmix. VASP then calculated the cells in r²SCAN+rVV10 at one k-point, without spin. A cell counts as relaxed if no force is over 0.15 eV/Å. A learned potential proposes how the ions follow a strain or a field, and directions in which it slides are pinned. That can leave one cell's modulus a fifth too high. The moduli are Voigt's averages, an upper bound. Neighbours are counted within 1.32 times the cation's usual distance to its three nearest anions, and their means are over the cations. The mean bond length averages each kind of bond's median. The formation energy is from the elements' crystals and molecules, whose runs had their own cutoff and k-meshes, with no correction. The electrons' responses are plain r²SCAN's. ε∞ is from our DFT code, by perturbation theory on a 3×3×3 mesh, with the cells as VASP had relaxed them. The ions' part of κ is VASP's, with Born charges from a finite field at one k-point. The spectrum is VASP's, of independent electrons on a 3×3×3 mesh, with the empty bands raised by HSE06's shift. Tauc's line is fitted where α is 30,000 to 200,000 per cm, and no gap is given where it ends well below the cells' lowest transitions. The index is at 633 nm, from our DFT code's ε∞, with that spectrum's dispersion.", "check_against_measurements": {"summary": "Against measurements on dense films and bulk glasses of oxides and oxynitrides, this method's mean error, and its root-mean-square error in a change, were: density 1% low and 5% (45 cases); Young's modulus 18% low and 21% (29 cases); index 1% high and 3% (34 cases); dielectric constant κ 3% low and 37% (76 cases); Tauc gap 13% low and 23% (31 cases, and 1 with no value). Over amorphous materials of all sorts, they were 1% high and 2% for 50 bond lengths, and 1% high and 13% for 53 coordination numbers. No formation energy or thermal conductivity was compared. Those cases had ε∞ from VASP's finite field at one k-point, so the index and κ with our DFT code's ε∞ haven't been compared with measurements.", "properties": {"density": {"bar": "met", "least_change_taken_as_resolved": "12%"}, "Young's modulus": {"bar": "missed, with an error in a change of 21% (23% among films), against a bar of 11% and 64% for predicting no change", "least_change_taken_as_resolved": "26%"}, "refractive index": {"bar": "missed, with an error in a change of 4.1% among films, against a bar of 3.5% and 19% for predicting no change", "least_change_taken_as_resolved": "7%"}, "dielectric constant κ": {"bar": "missed, with an error in a change of 37% (45% among films), against a bar of 15% and 90% for predicting no change", "least_change_taken_as_resolved": "57%"}, "mean bond length": {"bar": "missed, with an error in a change of 2.7% among films, against a bar of 2% and 22% for predicting no change", "least_change_taken_as_resolved": "4%"}, "mean coordination number": {"bar": "missed, with an error in a change of 13% (15% among films), against a bar of 10% and 69% for predicting no change", "least_change_taken_as_resolved": "17%"}}}, "atoms_in_the_cell": {"Al": 3, "In": 21, "O": 59, "Si": 5, "Zn": 13}, "density_g_per_cm3": 5.614, "youngs_modulus_gpa": 102.167, "mean_coordination": 4.786, "mean_bond_length_angstrom": 2.025, "formation_energy_ev_per_atom": -2.009, "static_dielectric_constant": 11.731, "refractive_index": 1.994, "bulk_modulus_gpa": 105.479, "shear_modulus_gpa": 38.163, "electronic_dielectric_constant": 3.809, "hse06_gap_between_levels_at_gamma_ev": 2.667, "failures": [], "structure_from_the_learned_potential": {"cubic_cell_side_angstrom": 10.963, "positions_angstrom": {"Al": [[7.999, 2.298, 10.451], [2.402, 2.818, 10.087], [2.322, 3.081, 7.291]], "In": [[5.817, 1.793, 1.788], [0.396, 3.211, 4.374], [5.7, 4.523, 0.208], [2.261, 5.838, 6.261], [4.872, 9.558, 3.195], [9.425, 6.675, 10.866], [2.851, 3.822, 1.906], [7.127, 5.051, 8.387], [6.364, 10.23, 10.317], [8.244, 10.38, 2.224], [0.608, 9.517, 3.297], [8.382, 3.031, 3.021], [8.456, 4.999, 5.635], [4.044, 8.312, 8.508], [10.959, 4.685, 8.112], [5.528, 7.2, 5.779], [3.445, 0.472, 8.563], [3.37, 1.235, 4.489], [1.305, 10.523, 6.382], [9.708, 6.28, 2.995], [3.029, 10.483, 0.784]], "O": [[2.557, 6.769, 4.473], [6.112, 3.649, 6.898], [3.086, 7.166, 10.089], [3.906, 6.843, 7.044], [5.37, 5.194, 4.88], [5.537, 0.592, 8.492], [2.59, 9.711, 7.828], [1.07, 2.746, 8.806], [6.45, 9.528, 1.554], [7.252, 6.343, 6.691], [10.376, 2.734, 2.46], [2.525, 1.354, 6.582], [10.366, 0.365, 6.844], [4.202, 0.575, 2.262], [9.712, 2.746, 10.871], [7.912, 5.037, 3.562], [9.565, 10.023, 3.727], [4.874, 10.719, 4.894], [9.629, 6.71, 5.052], [9.302, 8.612, 6.88], [3.488, 3.92, 6.121], [1.79, 10.808, 4.331], [0.945, 10.195, 1.237], [5.194, 2.495, 4.728], [7.381, 3.299, 1.162], [5.998, 7.934, 3.899], [5.435, 5.697, 9.446], [7.769, 9.671, 8.933], [7.341, 1.157, 3.151], [3.405, 8.791, 1.961], [2.176, 4.879, 8.137], [8.992, 4.138, 7.513], [5.54, 6.284, 1.452], [0.896, 3.8, 6.29], [4.359, 9.71, 10.146], [4.948, 3.67, 2.137], [0.579, 5.176, 3.597], [0.343, 6.661, 7.055], [0.095, 10.702, 9.641], [1.205, 3.307, 0.589], [7.732, 0.501, 6.183], [2.248, 2.737, 3.557], [9.26, 3.027, 5.014], [10.838, 8.293, 10.647], [8.734, 1.526, 8.885], [2.553, 5.887, 1.965], [6.98, 0.994, 0.227], [9.332, 10.348, 0.553], [8.661, 7.498, 1.699], [6.784, 3.349, 9.649], [0.448, 8.758, 5.425], [8.074, 6.619, 9.39], [3.561, 3.988, 10.839], [2.717, 1.101, 10.477], [0.576, 7.527, 2.722], [9.982, 5.014, 1.273], [3.585, 2.656, 8.592], [5.847, 8.659, 7.353], [0.011, 5.683, 9.875]], "Si": [[10.784, 9.884, 0.063], [10.421, 7.674, 6.132], [5.028, 3.818, 5.677], [10.609, 3.524, 1.019], [1.642, 6.382, 3.224]], "Zn": [[3.78, 7.151, 1.001], [8.956, 2.034, 6.929], [3.616, 5.374, 9.204], [5.886, 5.215, 3.072], [10.649, 1.644, 9.464], [7.767, 7.919, 7.984], [5.548, 2.501, 8.388], [6.579, 10.431, 7.328], [6.802, 7.617, 2.063], [9.225, 10.286, 5.593], [9.411, 10.544, 8.478], [6.403, 0.972, 4.925], [1.241, 7.083, 9.996]]}}, "structure_relaxed_by_dft": {"cubic_cell_side_angstrom": 10.94, "positions_angstrom": {"Al": [[7.985, 2.287, 10.421], [2.398, 2.82, 10.065], [2.317, 3.068, 7.278]], "In": [[5.796, 1.787, 1.787], [0.396, 3.176, 4.369], [5.701, 4.531, 0.209], [2.245, 5.82, 6.244], [4.85, 9.54, 3.197], [9.416, 6.655, 10.858], [2.86, 3.804, 1.896], [7.112, 5.037, 8.367], [6.345, 10.207, 10.295], [8.235, 10.346, 2.205], [0.637, 9.49, 3.281], [8.37, 3.027, 3.003], [8.439, 4.986, 5.623], [4.029, 8.29, 8.496], [10.928, 4.66, 8.105], [5.508, 7.189, 5.772], [3.431, 0.467, 8.563], [3.369, 1.233, 4.478], [1.303, 10.508, 6.373], [9.675, 6.289, 3.005], [3.012, 10.459, 0.79]], "O": [[2.569, 6.74, 4.453], [6.107, 3.634, 6.887], [3.077, 7.16, 10.064], [3.882, 6.824, 7.031], [5.367, 5.191, 4.879], [5.523, 0.572, 8.482], [2.577, 9.685, 7.816], [1.07, 2.729, 8.785], [6.418, 9.523, 1.556], [7.236, 6.332, 6.679], [10.364, 2.709, 2.447], [2.522, 1.352, 6.563], [10.353, 0.398, 6.814], [4.18, 0.576, 2.27], [9.691, 2.749, 10.834], [7.894, 5.037, 3.554], [9.56, 9.988, 3.704], [4.864, 10.692, 4.903], [9.601, 6.716, 5.066], [9.303, 8.631, 6.902], [3.482, 3.908, 6.107], [1.777, 10.811, 4.319], [0.934, 10.181, 1.224], [5.193, 2.49, 4.707], [7.378, 3.303, 1.15], [5.983, 7.919, 3.892], [5.433, 5.723, 9.429], [7.751, 9.634, 8.928], [7.33, 1.147, 3.131], [3.359, 8.773, 1.99], [2.169, 4.854, 8.126], [8.969, 4.115, 7.501], [5.517, 6.278, 1.445], [0.892, 3.789, 6.278], [4.335, 9.689, 10.137], [4.951, 3.669, 2.141], [0.564, 5.158, 3.617], [0.342, 6.65, 7.066], [0.118, 10.666, 9.588], [1.209, 3.314, 0.576], [7.719, 0.502, 6.173], [2.25, 2.73, 3.545], [9.232, 3.02, 4.993], [10.807, 8.277, 10.614], [8.706, 1.496, 8.873], [2.532, 5.86, 1.945], [6.947, 1.001, 0.22], [9.309, 10.37, 0.524], [8.64, 7.511, 1.697], [6.772, 3.352, 9.63], [0.469, 8.739, 5.421], [8.083, 6.579, 9.37], [3.579, 3.977, 10.807], [2.713, 1.107, 10.474], [0.566, 7.504, 2.711], [9.951, 5.004, 1.294], [3.583, 2.641, 8.574], [5.822, 8.635, 7.346], [0.012, 5.653, 9.869]], "Si": [[10.759, 9.871, 0.044], [10.407, 7.676, 6.143], [5.025, 3.809, 5.664], [10.588, 3.518, 1.014], [1.632, 6.354, 3.213]], "Zn": [[3.752, 7.142, 1.0], [8.937, 2.039, 6.922], [3.617, 5.369, 9.171], [5.876, 5.216, 3.069], [10.624, 1.624, 9.436], [7.745, 7.896, 7.977], [5.546, 2.481, 8.381], [6.571, 10.401, 7.308], [6.777, 7.609, 2.044], [9.216, 10.301, 5.555], [9.404, 10.476, 8.428], [6.402, 0.964, 4.906], [1.233, 7.071, 9.939]]}}, "run_times": ["r²SCAN response to a field in our DFT code, 4 runs (101 to 102 atoms): 26 to 31 s each on one H100."]}